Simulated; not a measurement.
{"formula": "C5H5N5", "space_group": "P2_1/c", "property": "electric field gradients and quadrupole couplings", "method": {"name": "r²SCAN+rVV10", "program": "dft", "known_error": "In our tests on 74 crystals, 83 quadrupole couplings of various elements lay typically 10% from the measured ones, and within 25% four times in five, though small ones can be far off."}, "notes": ["The gradients are for atoms at rest. Vzz is the tensor's principal value of largest size. A coupling is the size of eQVzz/h, for the isotope's tabulated quadrupole moment Q (Stone, IAEA, INDC(NDS)-0833, 2021). A site's number counts its element's sites in the structure's order.", "Our tests had no ²H, and no ¹⁴N in a molecule. Where water or a CH₃, NH₃ or NH₄ group turns, a measured coupling is an average, and can be far smaller.", "The remaining notes are on the crystal's structure and ground state.", "In a crystal of molecules, the gap in r²SCAN+rVV10 was typically 35 to 45% narrower than by G₀W₀ in our tests."], "caution": "Some of these results are doubtful; see the notes after them.", "structure": {"cell": {"a": 10.32, "b": 7.494, "c": 7.314, "beta": 98.3}, "sites": [["C", "4e", 0.074, 0.0741, 0.3451], ["C", "4e", 0.2469, 0.1933, 0.5065], ["C", "4e", 0.2443, 0.7205, 0.4108], ["C", "4e", 0.3502, 0.6285, 0.3674], ["C", "4e", 0.3951, 0.5954, 0.8259], ["H", "4e", 0.0143, -0.0223, 0.2613], ["H", "4e", 0.1552, 0.6833, 0.462], ["H", "4e", 0.347, 0.2099, 0.5738], ["H", "4e", 0.3658, 0.0138, 0.8735], ["H", "4e", 0.4387, 0.0301, 0.2934], ["N", "4e", 0.042, 0.2332, 0.3966], ["N", "4e", 0.1522, 0.19, -0.0037], ["N", "4e", 0.2016, 0.0424, 0.4137], ["N", "4e", 0.2754, 0.6037, 0.8833], ["N", "4e", 0.443, 0.743, 0.3165]], "relaxed_in": "r²SCAN+rVV10", "starting_structure": "a measured one from the Crystallography Open Database"}, "values": {"sites": {"C1": {"Vzz_1e21_V_per_m2": -3.02, "asymmetry": 0.19}, "C2": {"Vzz_1e21_V_per_m2": -2.72, "asymmetry": 0.31}, "C3": {"Vzz_1e21_V_per_m2": -2.88, "asymmetry": 0.68}, "C4": {"Vzz_1e21_V_per_m2": -1.72, "asymmetry": 0.22}, "C5": {"Vzz_1e21_V_per_m2": -2.46, "asymmetry": 0.51}, "H1": {"Vzz_1e21_V_per_m2": 2.7, "asymmetry": 0.08, "isotope": "2H", "quadrupole_coupling_size_MHz": 0.187, "highest_NQR_line_MHz": 0.144}, "H2": {"Vzz_1e21_V_per_m2": 2.83, "asymmetry": 0.08, "isotope": "2H", "quadrupole_coupling_size_MHz": 0.196, "highest_NQR_line_MHz": 0.151}, "H3": {"Vzz_1e21_V_per_m2": 2.6, "asymmetry": 0.11, "isotope": "2H", "quadrupole_coupling_size_MHz": 0.179, "highest_NQR_line_MHz": 0.139}, "H4": {"Vzz_1e21_V_per_m2": 2.97, "asymmetry": 0.08, "isotope": "2H", "quadrupole_coupling_size_MHz": 0.205, "highest_NQR_line_MHz": 0.158}, "H5": {"Vzz_1e21_V_per_m2": 2.63, "asymmetry": 0.13, "isotope": "2H", "quadrupole_coupling_size_MHz": 0.181, "highest_NQR_line_MHz": 0.142}, "N1": {"Vzz_1e21_V_per_m2": -8.73, "asymmetry": 0.56, "Vzz_axis": "at 40° to its shortest bond (to C)", "isotope": "14N", "quadrupole_coupling_size_MHz": 4.31, "highest_NQR_line_MHz": 3.84}, "N2": {"Vzz_1e21_V_per_m2": -9.19, "asymmetry": 0.42, "Vzz_axis": "at 40° to its shortest bond (to C)", "isotope": "14N", "quadrupole_coupling_size_MHz": 4.54, "highest_NQR_line_MHz": 3.88}, "N3": {"Vzz_1e21_V_per_m2": -8.39, "asymmetry": 0.9, "Vzz_axis": "at 89° to its shortest bond (to C)", "isotope": "14N", "quadrupole_coupling_size_MHz": 4.15, "highest_NQR_line_MHz": 4.05}, "N4": {"Vzz_1e21_V_per_m2": -8.72, "asymmetry": 0.98, "isotope": "14N", "quadrupole_coupling_size_MHz": 4.31, "highest_NQR_line_MHz": 4.28}, "N5": {"Vzz_1e21_V_per_m2": -7.49, "asymmetry": 0.11, "Vzz_axis": "at 52° to its shortest bond (to C)", "isotope": "14N", "quadrupole_coupling_size_MHz": 3.7, "highest_NQR_line_MHz": 2.88}}}, "ground_state": {"method": "r²SCAN+rVV10", "program": "dft", "energy_above_hull_meV_per_atom": 347, "magnetic_order": "none"}, "notes_on_the_results": {"notes": ["By Löwdin's projections, N1's p orbital along the axis of Vzz holds 1.54 electrons, and the two across it 1.12 each on average; N2's p orbital along the axis of Vzz holds 1.55 electrons, and the two across it 1.11 each on average; N4's p orbital along the axis of Vzz holds 1.52 electrons, and the two across it 1.13 each on average. These counts move charge from anions to cations, so they compare only between sites with like neighbours, and to about 0.03 electron. In our tests such counts followed large changes of a gradient, but not always those of about 10%.", "Where the asymmetry is near 1, Vzz's sign and axis say little.", "The remaining notes are on the crystal's structure and ground state.", "The crystal's relaxation moved far from the starting structure.", "Its volume ends 10% smaller and its cell's c ends 18% shorter than in the measured structure from which it began. The calculation leaves out thermal and zero-point expansion.", "Another structure of this formula, a measured one (COD 7017744) in space group P2_1/c too, made of separate C₅H₅N₅ molecules whose atoms are bonded differently, lies 168 meV per atom below the crystal."]}, "run_times": {"this_property": ["r²SCAN+rVV10 single point with electric field gradients (60 atoms, 72 k-points): 22 s on 16 vCPUs (Intel Xeon).", "r²SCAN+rVV10 single point (60 atoms, 72 k-points): 20 s on 16 vCPUs (Intel Xeon).", "Together these used 11 vCPU-minutes."]}}